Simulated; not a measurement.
{"formula": "Cu3Mg(OH)6Cl2", "space_group": "P-3m1", "property": "sound speeds, the Debye temperature, and rough estimates of the thermal conductivity", "method": {"name": "Christoffel's equation for sound, starting from the crystal as relaxed in optB86b-vdW", "program": "VASP 6.6.1", "run_in": "optB86b-vdW", "by_quantity": ["Debye temperature, longitudinal speed of sound, transverse speed of sound: optB86b-vdW, from the elastic constants"], "in_general": "The elastic constants, from strained cells in the ground state's own method, give the speeds and the Debye temperature. Cahill's model gives the conductivity of a glass, and Slack's formula a rough one for the crystal, with no scattering calculated and the anharmonicity guessed from Poisson's ratio. In our test on 51 measured crystals, with r²SCAN's elastic constants, Slack's was typically off by a factor of 2.6, either way. The ground state's own program gives the stresses. Our own scripts fit the elastic constants to them, and apply the published formulas."}, "structure": {"cell": {"a": 6.242, "c": 5.729}, "sites": [["Cu", "3e", 0.5, 0, 0], ["Mg", "1a", 0, 0, 0], ["O", "6i", 0.1748, 0.8252, 0.1599], ["H", "6i", 0.2013, 0.7987, 0.325], ["Cl", "2d", "1/3", "2/3", 0.6217]], "relaxed_in": "optB86b-vdW", "starting_structure": "a measured one from the Crystallography Open Database"}, "values": {"longitudinal_sound_speed_of_a_polycrystal_in_km/s": 5.0, "shear_sound_speed_of_a_polycrystal_in_km/s": 2.83, "Debye_mean_of_the_sound_speeds_in_km/s": 3.11, "highest_sound_speed_in_any_direction_in_km/s": 5.6, "lowest_sound_speed_in_any_direction_in_km/s": 2.48, "acoustic_impedance_of_a_polycrystal_in_MRayl": 16.7, "Debye_temperature_from_the_elastic_constants_in_K": 420, "least_lattice_thermal_conductivity_at_300_K_by_Cahill's_model_in_W/(m_K)": 1.07, "lattice_thermal_conductivity_at_300_K_by_Slack's_formula_in_W/(m_K)": 2.2}, "notes_on_the_results": {"notes": ["Sound, from the elastic constants by VASP's optB86b-vdW: in a polycrystal 5.00 km/s lengthwise and 2.83 in shear, from a bulk modulus of 47.7 GPa, a shear modulus of 26.6 GPa and a density of 3.33 g/cm³. Its acoustic impedance is 16.7 MRayl.", "The three waves' speeds in km/s are 5.59, 3.20 and 2.48 along a; 4.40, 2.49 and 2.49 along c. Over all directions they range from 2.48 to 5.60.", "Debye temperature: 420 K, from a mean speed of 3.11 km/s, which is over the single crystal's directions and weights the slowest waves most.", "Cahill's model gives 1.07 W/(m K) at 300 K for the conductivity that its lattice would have as a glass, which is roughly the least that it could have.", "Slack's formula gives 2.2 W/(m K) at 300 K, for 18 atoms in the primitive cell and a Grüneisen parameter of 1.57, which is only guessed from Poisson's ratio, 0.26. No scattering of phonons was calculated."]}, "run_times": {"this_calculation": ["The learned potential PET-OMat, finite-difference Hessian to precondition DFT's relaxation, 5 runs (18 atoms): 13 to 14 s each on 4 vCPUs (AMD EPYC), summing to 69 s.", "VASP, optB86b-vdW relaxation in a fixed cell for the elastic constants, 5 runs (18 atoms, 810 k-points, spin-polarised): from 6.7 min (2 steps) to 56 min (4 steps) on 32 vCPUs, summing to 2.8 h.", "VASP, optB86b-vdW single point for the elastic constants (18 atoms, 810 k-points, spin-polarised): 4.1 min on 32 vCPUs (AMD EPYC).", "Together these used 92 vCPU-hours."]}}